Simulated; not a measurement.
{"formula": "Ba2Sr3Ca7", "space_group": "P2/m", "property": "relaxed structure and formation energy", "method": {"name": "r²SCAN", "program": "dft", "known_error": "On alloys and other crystals with few anions or none in our tests, it missed measured formation enthalpies by 0.05 eV per atom and volumes by 1.5% on average. Its competing phases and elements may have used any of our builds. Put on one zero, their energies agreed within 0.13 meV per atom in nine of ten, but about one magnetic run in fifty ended in another state."}, "notes": ["A learned potential took the relaxation's first steps, and DFT finished it. No distortion of lower symmetry was looked for, except any that an order of spins or orbitals brings, so the crystal may be unstable against one.", "The hull is built from a list of measured and predicted phases of these elements, in the same method. Most of those were relaxed by a learned potential and then loosely by DFT, which in a few left the potential's cell as it was.", "The states at the Fermi level are averaged over about 0.1 eV.", "A label such as Sr1 counts that element's sites, in the structure's order.", "The formation energy is relative to bcc Ba, fcc Sr (ferromagnetic in r²SCAN, unlike the real metal; the moments lower that metal by about 8 meV per Sr atom) and fcc Ca.", "Our list of phases has no other structure of this formula, so none was compared."], "caution": "Some of these results are doubtful; see the notes after them.", "values": {"formation_energy_eV_per_atom": 0.08, "energy_above_hull_meV_per_atom": 88, "cohesive_energy_eV_per_atom": 1.92, "band_gap_eV": 0.0, "states_at_fermi_level_per_eV_per_atom": 0.89, "unenhanced_sommerfeld_coefficient_mJ_per_K2_per_mol_of_atoms": 2.09, "density_g_per_cm3": 2.21, "volume_Å3_per_atom": 51.27, "magnetic_order": "ferromagnetic", "kind_of_order_is_decided_in_this_method": false, "net_moment_μB_per_formula_unit": 0.62, "dimensions_of_bonding": 3, "is_polar": false, "nearest_neighbours_Å": {"Ca–Ca": 3.81, "Ba–Ca": 3.84, "Sr–Ca": 3.84, "Sr–Sr": 4.12}, "neighbours": {"Ba": "5 Ca at 3.84 to 4.35 Å, 2 Ba at 4.12 Å and 4 Sr at 4.42 Å", "Sr1": "10 Ca (4 at 3.84, 4 at 3.90 and 2 at 4.38 Å) and 2 Sr at 4.12 Å [cuboctahedron]", "Sr2": "2 Sr at 4.12 Å, 6 Ca (2 at 4.19, 2 at 4.27 and 2 at 4.30 Å) and 4 Ba at 4.42 Å", "Ca1": "8 Ca (2 at 3.86, 2 at 4.12 and 4 at 4.33 Å) and 4 Sr at 3.90 Å [cuboctahedron]", "Ca2": "4 Ca (1 at 3.81, 1 at 3.82 and 2 at 4.12 Å), 1 Ba at 3.84 Å and 6 Sr (2 at 4.19, 2 at 4.27 and 2 at 4.30 Å)", "Ca3": "8 Ca at 3.93 to 4.33 Å, 2 Ba at 4.31 and 4.35 Å and 1 Sr at 4.38 Å", "Ca4": "2 Sr at 3.84 Å, 7 Ca at 3.86 to 4.12 Å and 2 Ba at 3.97 Å"}, "lowest_mixture_of_other_formulas": [{"formula": "Ca", "share_of_atoms": 0.471}, {"formula": "Sr2Ca", "space_group": "P-3m1", "share_of_atoms": 0.337, "formation_energy_eV_per_atom": -0.01, "structure_is_from": "our own calculations"}, {"formula": "Ba13Sr2", "space_group": "P-1", "share_of_atoms": 0.192, "formation_energy_eV_per_atom": -0.022, "structure_is_from": "Alexandria"}], "energy_above_that_mixture_meV_per_atom": 88}, "structure": {"cell": {"a": 6.63, "b": 4.121, "c": 22.56, "beta": 93.56}, "sites": [["Ba", "2m", 0.2085, 0, 0.2877], ["Sr", "1a", 0, 0, 0], ["Sr", "2n", 0.2721, 0.5, 0.6201], ["Ca", "1e", 0.5, 0.5, 0], ["Ca", "2m", 0.2418, 0, 0.4581], ["Ca", "2m", 0.3213, 0, 0.836], ["Ca", "2n", 0.1776, 0.5, 0.1369]], "relaxed_in": "r²SCAN", "before_relaxation": {"source": "a calculated one from the Alexandria database", "space_group": "P2/m", "cell": {"a": 6.579, "b": 4.075, "c": 22.261, "beta": 94.22}, "sites": [["Ba", "2m", 0.1976, 0, 0.2872], ["Sr", "1a", 0, 0, 0], ["Sr", "2n", 0.2816, 0.5, 0.6239], ["Ca", "1e", 0.5, 0.5, 0], ["Ca", "2m", 0.2398, 0, 0.4597], ["Ca", "2m", 0.328, 0, 0.8349], ["Ca", "2n", 0.1694, 0.5, 0.1368]]}}, "notes_on_the_results": {"notes": ["The magnetic order is undecided, since no order with opposed spins was tried. DFT often gives a metal weak moments that the real one lacks, so this one's may not be real."]}, "run_times": {"relaxation_and_ground_state": ["The learned potential PET-MAD, first guess at the structure, which DFT may not use (12 atoms): 12 s on 4 vCPUs (Intel Xeon).", "r²SCAN single point, 2 runs (12 atoms): 24 s (60 k-points, light settings) and 3.8 min (18 k-points, spin-polarised) on 4 vCPUs (Intel Xeon).", "r²SCAN single point, 2 runs (12 atoms, 60 k-points, spin-polarised, light settings): 35 s to 1.9 min each on 16 vCPUs.", "r²SCAN relaxation, 5 runs (12 atoms): from 12 s (144 k-points, 2 steps) to 1.8 min (70 k-points, spin-polarised, 6 steps) on 16 vCPUs, summing to 5.4 min.", "r²SCAN single point with band energies (12 atoms, 144 k-points, bands at 135 k-points, spin-polarised): 83 s on 16 vCPUs (AMD EPYC).", "Together these used 2.8 vCPU-hours."]}}